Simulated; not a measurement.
{"formula": "NiCuZn2", "space_group": "Pmmn", "property": "electric field gradients and quadrupole couplings", "method": {"name": "r²SCAN", "program": "our DFT code", "known_error": "In our tests on 74 crystals, 83 quadrupole couplings of various elements lay typically 10% from the measured ones, and within 25% four times in five, though small ones can be far off."}, "notes": ["The gradients are for atoms at rest. Vzz is the tensor's principal value of largest size. A coupling is the size of eQVzz/h, for the isotope's tabulated quadrupole moment Q (Stone, IAEA, INDC(NDS)-0833, 2021).", "The gradient at Ni is less sure than the known error says. In our repeats of gradients over 0.3 × 10²¹ V/m² that passed our other checks, our DFT code's and VASP's sizes differed by over a quarter at 17 of 48 sites of Ni and 12 of 44 of Ir, against 4% of all others."], "caution": "Some of these results are doubtful; see the notes after them.", "structure": {"origin_choice": 2, "cell": {"a": 4.185, "b": 5.294, "c": 4.329}, "sites": [["Ni", "2a", 0.25, 0.25, 0.1905], ["Cu", "2b", 0.25, 0.75, 0.1838], ["Zn", "4e", 0.25, 0.4997, 0.6935]], "relaxed_in": "r²SCAN", "starting_structure": "a calculated one from the Alexandria database"}, "values": {"sites": {"Ni": {"Vzz_1e21_V_per_m2": 0.6, "asymmetry": 0.77, "isotope": "61Ni", "quadrupole_coupling_size_MHz": 2.33, "highest_NQR_line_MHz": 1.28}, "Cu": {"Vzz_1e21_V_per_m2": -1.27, "asymmetry": 0.84, "Vzz_axis": "along b (towards a neighbouring Ni)", "isotope": "63Cu", "quadrupole_coupling_size_MHz": 6.73, "highest_NQR_line_MHz": 3.74}, "Zn": {"Vzz_1e21_V_per_m2": 0.98, "asymmetry": 0.34, "isotope": "67Zn", "quadrupole_coupling_size_MHz": 2.9, "highest_NQR_line_MHz": 0.851}}}, "ground_state": {"method": "r²SCAN", "program": "our DFT code", "energy_above_hull_meV_per_atom": 13, "magnetic_order": "none"}, "notes_on_the_results": {"notes": ["By Löwdin's projections, Cu's d orbitals hold 9.81 electrons, and dxy + dx²−y² − (dxz + dyz)/2 − dz² is +0.01, with z along the axis of Vzz. These counts move charge from anions to cations, so they compare only between sites with like neighbours, and to about 0.03 electron. A positive imbalance makes Vzz more positive, but uneven p orbitals, which aren't counted, often outweigh it.", "At Ni and Zn, a coarser mesh of k-points may change the gradient by up to a quarter, or by 0.04 × 10²¹ V/m² where it is small.", "Where the asymmetry is near 1, Vzz's sign and axis say little."]}, "run_times": {"this_property": ["Our DFT code, r²SCAN single point with electric field gradients, 2 runs (8 atoms): 35 s (1,936 k-points) and 58 s (4,004 k-points) on 16 vCPUs (Intel Xeon).", "Our DFT code, r²SCAN single point (8 atoms, 896 k-points): 49 s on 4 vCPUs (Intel Xeon).", "Together these used 28 vCPU-minutes."]}}